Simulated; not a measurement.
{"formula": "La6Pd13Zn4", "space_group": "Im-3m", "property": "dilute substitutional solute", "of": {"solute": "Ca"}, "method": {"name": "r²SCAN supercell, relaxed in a fixed cell and corrected for its strain", "program": "dft", "known_error": "In pure non-magnetic metals, plain r²SCAN missed 22 measured heats of solution by 0.13 eV on average and up to 0.5, 32 changes of volume by 0.6 Å³ and up to 3.8, with transition metals' the worst, and 18 bindings with a vacancy by 0.07 eV and up to 0.2, and all three heats at saturation were 0.3 to 0.7 eV too high; no compound was checked."}, "notes": ["One atom of Ca took the place of one of La or Zn or Pd in a supercell of 69 atoms that repeats every 9.7 Å, and the atoms were relaxed in the fixed cell. Each of four unlike sites was calculated.", "An element's sites are numbered in the order in which the structure lists them."], "structure": {"cell": {"a": 9.713}, "sites": [["La", "12e", 0.3046, 0, 0], ["Pd", "2a", 0, 0, 0], ["Pd", "24h", 0, 0.3286, 0.3286], ["Zn", "8c", 0.25, 0.25, 0.25]], "relaxed_in": "r²SCAN", "starting_structure": "a calculated one from the Materials Project"}, "values": {"replaces": "La", "heat_of_solution_from_its_element_eV": -0.85, "chemical_potential_of_the_replaced_atom_for_that_heat_from_its_element_eV": -1.28, "heat_of_solution_at_saturation_eV": 0.03, "change_of_volume_Å3_per_solute_atom": -4.5}, "ground_state": {"method": "r²SCAN", "program": "dft", "energy_above_hull_meV_per_atom": 0, "magnetic_order": "none"}, "notes_on_the_results": {"notes": ["Its heat of solution on La is −0.85 eV, counted from fcc Ca (space group Fm-3m), so dissolving it gives off heat. That is for the growth of the host that favours the solute most, with a chemical potential, counted from the element at 0 K, of −1.28 eV for La, in equilibrium with solid La₄Pd₁₂Zn (structure by analogy) and solid LaPd₃Zn₂ (structure by analogy). The heat would be 0.09 eV on Zn, 1.00 eV on Pd2 and 3.87 eV on Pd1, in the growth that favours each. So those differences needn't be site preferences. The Ca prefers the site of La to that of Zn by 1.09 eV where the host is grown poorest in La, the site of La to that of Zn by 0.66 eV where it is poorest in Zn, and the site of La to that of Zn by 0.50 eV where it is poorest in Pd. At saturation the heat on La is 0.03 eV, with chemical potentials, counted from the elements at 0 K, of −0.88 eV for Ca and −1.28 eV for La, in equilibrium with solid La₄Pd₁₂Zn (structure by analogy), solid LaPd₃Zn₂ (structure by analogy) and solid Ca₂Pd₃Zn from Alexandria. That heat depends on how stable solid La₄Pd₁₂Zn, solid LaPd₃Zn₂ and solid Ca₂Pd₃Zn really are, for which only a predicted structure was used. The higher the heat at saturation, the less dissolves.", "With the Ca on La, relaxing moves the nearest atoms: 9 Pd by under 0.01 Å on average; 4 Zn by 0.03 Å inwards. The Ca stays on the site, and as nearest neighbours has 9 Pd at 2.95 to 3.20 Å and 4 Zn at 3.45 Å. By the cell's stress and the host's bulk modulus, each atom of Ca would shrink the crystal by 4.5 Å³, or 23% of a mean atom's volume. This state has no moments, and no run started with one on the solute.", "On Zn the Ca would change the volume by +13.8 Å³, and has 6 Pd at 2.79 Å. On Pd2 it would change the volume by +15.5 Å³, and has 6 Pd at 2.85 to 3.17 Å, 2 Zn at 2.87 Å and 2 La at 3.21 Å. On Pd1 it would change the volume by +10.9 Å³, and has 6 La at 3.12 Å.", "No site between the atoms was calculated. Each cell was relaxed again after the Ca had been pushed 0.3 Å off its place, so that no symmetry could hold it. That gained no more than 0.02 eV. A lower form may still have been missed. Zero-point motion and the entropy of vibrations are left out."]}, "run_times": {"this_property": ["Choice of a supercell: 2 s on 16 vCPUs (AMD EPYC).", "r²SCAN single point, 11 runs: from 18 s (23 atoms, 300 k-points) to 3.5 min (69 atoms, 16 k-points, spin-polarised) on 16 vCPUs (AMD EPYC), summing to 20 min.", "r²SCAN relaxation in a fixed cell, 12 runs (69 atoms, 16 k-points): from 27 s to 2.9 min (both of those: 6 steps) on 16 vCPUs (AMD EPYC), summing to 19 min.", "Together these used 10 vCPU-hours.", "Its runs, timed or not, include those on the perfect crystal, but not any shared ones behind its elements' energies and its competing phases."]}}